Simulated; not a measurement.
{"formula": "SrLaAuSe3", "space_group": "Pnma", "property": "relaxed structure and formation energy", "method": {"name": "r²SCAN+rVV10", "program": "dft"}, "notes": ["A learned potential took the relaxation's first steps, and DFT finished it. No distortion of lower symmetry was looked for, except any that an order of spins or orbitals brings, so the crystal may be unstable against one.", "The values with spin–orbit coupling rest on a further run, with no atom moved. All the others leave it out.", "The hull is built from a list of measured and predicted phases of these elements, in the same method. Most of those were relaxed by a learned potential and then loosely by DFT, which in a few left the potential's cell as it was.", "In our tests the cohesive energies of 22 transition metals missed by 0.4 eV per atom on average, and a compound carries its elements' errors in proportion.", "A label such as Se1 counts that element's sites, in the structure's order.", "The formation energy is relative to fcc Sr (ferromagnetic in r²SCAN+rVV10, unlike the real metal; the moments lower that metal by about 8 meV per Sr atom), double hcp La, fcc Au and trigonal Se.", "Our list of phases has no other structure of this formula, so none was compared.", "The gap in r²SCAN+rVV10 is typically 20 to 30% too narrow, by our tests."], "values": {"formation_energy_eV_per_atom": -1.749, "energy_above_hull_meV_per_atom": 68, "cohesive_energy_eV_per_atom": 4.76, "band_gap_eV": 1.62, "gap_is_direct": true, "least_direct_gap_eV": 1.62, "density_g_per_cm3": 6.8, "volume_Å3_per_atom": 26.86, "magnetic_order": "none", "formation_energy_with_spin_orbit_eV_per_atom": -1.746, "band_gap_with_spin_orbit_eV": 1.55, "least_direct_gap_with_spin_orbit_eV": 1.55, "dimensions_of_bonding": 3, "is_polar": false, "nearest_neighbours_Å": {"Au–Se": 2.58, "La–Se": 3.01, "Sr–Se": 3.13}, "neighbours": {"Sr": "7 Se at 3.13 to 3.41 Å", "La": "6 Se (2 at 3.01, 1 at 3.02 and 3 at 3.04 Å) and 4 Au (2 at 3.45 and 2 at 3.56 Å) [LaSe₆ octahedron, angles 85 to 94°]", "Au": "4 Se (1 at 2.58, 1 at 2.63 and 2 at 2.68 Å) and 4 La (2 at 3.45 and 2 at 3.56 Å) [AuSe₄ tetrahedron, angles 102 to 114°]", "Se1": "1 Au at 2.58 Å, 2 La at 3.01 Å and 2 Sr at 3.24 Å", "Se2": "2 Au at 2.68 Å (104° apart), 2 La at 3.02 and 3.04 Å and 2 Sr at 3.13 Å", "Se3": "1 Au at 2.63 Å, 2 La at 3.04 Å and 3 Sr (2 at 3.21 and 1 at 3.41 Å)"}, "shortest_distances_of_other_pairs_Å": {"Sr–Au": 3.66}, "lowest_mixture_of_other_formulas": [{"formula": "LaSe2", "space_group": "P2_1/c", "share_of_atoms": 0.5, "formation_energy_eV_per_atom": -2.043, "structure_is_from": "the Materials Project"}, {"formula": "SrSe", "space_group": "Fm-3m", "share_of_atoms": 0.333, "formation_energy_eV_per_atom": -2.388, "structure_is_from": "the Materials Project"}, {"formula": "Au", "share_of_atoms": 0.167}], "energy_above_that_mixture_meV_per_atom": 68}, "structure": {"cell": {"a": 11.043, "b": 4.231, "c": 13.797}, "sites": [["Sr", "4c", 0.2259, 0.25, 0.0049], ["La", "4c", 0.4855, 0.25, 0.2426], ["Au", "4c", 0.2596, 0.25, 0.7207], ["Se", "4c", 0.0836, 0.25, 0.5972], ["Se", "4c", 0.2389, 0.25, 0.3404], ["Se", "4c", 0.4509, 0.25, 0.6076]], "relaxed_in": "r²SCAN+rVV10", "before_relaxation": {"source": "a calculated one from the Open Quantum Materials Database", "space_group": "Pnma", "cell": {"a": 11.129, "b": 4.256, "c": 13.877}, "sites": [["Sr", "4c", 0.2231, 0.25, 0.0055], ["La", "4c", 0.4835, 0.25, 0.2417], ["Au", "4c", 0.2606, 0.25, 0.7201], ["Se", "4c", 0.0847, 0.25, 0.5968], ["Se", "4c", 0.2373, 0.25, 0.3402], ["Se", "4c", 0.4539, 0.25, 0.6088]]}}, "notes_on_the_results": {"notes": ["Through its 7 Se, Sr shares faces with 2 Sr, edges with 2 Sr, 4 La and 3 Au, and corners with 6 La and 3 Au. Through its 6 Se, La shares edges with 4 Sr, 2 La and 4 Au, and corners with 6 Sr and 2 La (La–Se–La 131°). Through its 4 Se, Au shares edges with 3 Sr and 4 La, and corners with 3 Sr and 2 Au (Au–Se–Au 104°).", "No moments survive from a start with parallel spins.", "The band gap is direct, at Γ."], "on_the_method": {"known_error": "On compounds with a large volume per atom in our tests, it missed measured formation enthalpies by 0.06 eV per atom and volumes by 1.7% on average. Its competing phases and elements may have used any of our builds. Put on one zero, their energies agreed within 0.13 meV per atom in nine of ten, but about one magnetic run in fifty ended in another state."}}, "run_times": {"relaxation_and_ground_state": ["The learned potential PET-MAD, first guess at the structure, which DFT may not use (24 atoms): 23 s on 4 vCPUs (AMD EPYC).", "r²SCAN+rVV10 single point, 2 runs (24 atoms): 21 s (20 k-points, spin-polarised) and 23 s (72 k-points) on 16 vCPUs (Intel Xeon).", "r²SCAN+rVV10 single point (24 atoms, 12 k-points): 27 s on 4 vCPUs (Intel Xeon).", "r²SCAN+rVV10 relaxation (24 atoms, 20 k-points, 6 steps): 20 s on 16 vCPUs (Intel Xeon).", "r²SCAN+rVV10 single point with band energies (24 atoms, 20 k-points, bands at 45 k-points): 37 s on 16 vCPUs (Intel Xeon).", "r²SCAN+rVV10 single point with band energies (24 atoms, 20 k-points, bands at 4 k-points): 37 s on 4 vCPUs (Intel Xeon).", "r²SCAN+rVV10+SOC single point with band energies (24 atoms, 12 k-points, bands at 10 k-points): 57 s on 16 vCPUs (Intel Xeon).", "Together these used 48 vCPU-minutes."]}}